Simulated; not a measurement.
{"formula": "Er2Te5O13", "space_group": "P-1", "property": "Bader charges", "method": {"name": "r²SCAN+rVV10, with Bader's analysis of the density", "program": "our DFT code", "known_error": "In our tests on ten compounds of lanthanides with 4f in the core, our DFT code's charge on the lanthanide was 0.03 to 0.08 e higher than VASP's, and no other element's differed by more."}, "notes": ["Sites are numbered by element in the order of the structure's list, and are given only where an element's atoms differ by 0.05 e or more.", "A Bader charge is not an oxidation state: in a salt it's usually smaller, and in an alloy it also counts how the atoms share the space.", "Our own script averages the atoms' charges, and gives any maximum of the density on a bond between two like atoms of a non-metal or metalloid to those atoms.", "The values leave out spin–orbit coupling.", "The remaining notes are on the crystal's structure and ground state.", "Er is calculated as trivalent, with its 4f electrons held in the core, so their moment and levels are left out. Its PAW file is pslibrary's, regenerated with an added f projector that was set by agreement with VASP.", "The gap in r²SCAN+rVV10 is usually too narrow, but the 4f levels that are left out, above all Pr's and Tb's, can really lie inside a wide gap, and make the real one narrower still.", "The ground state's values with spin–orbit coupling are our DFT code's without it, plus the changes that VASP finds in r²SCAN, since our DFT code can't add it with our PAW files that hold 4f electrons in the core."], "values": {"mean_charges_e": {"Er": 2.28, "Te": 2.41, "O": -1.28}, "charges_of_unlike_sites_e": {"Te1": 2.44, "Te2": 2.41, "Te3": 2.38, "Te4": 2.39, "Te5": 2.42, "O1": -1.28, "O2": -1.28, "O3": -1.29, "O4": -1.25, "O5": -1.28, "O6": -1.3, "O7": -1.29, "O8": -1.27, "O9": -1.29, "O10": -1.28, "O11": -1.26, "O12": -1.29, "O13": -1.25}, "mean_basin_volumes_Å3": {"Er": 12.3, "Te": 17.5, "O": 14.1}}, "structure": {"cell": {"a": 6.874, "b": 8.55, "c": 10.442, "alpha": 88.67, "beta": 86.64, "gamma": 74.93}, "sites": [["Er", "2i", 0.0021, 0.2643, 0.2631], ["Er", "2i", 0.448, 0.4707, 0.32], ["Te", "2i", 0.1259, 0.3473, 0.6058], ["Te", "2i", 0.1571, 0.8056, 0.1357], ["Te", "2i", 0.2731, 0.3956, 0.9812], ["Te", "2i", 0.2916, 0.8805, 0.4705], ["Te", "2i", 0.4343, 0.9046, 0.8033], ["O", "2i", 0.0437, 0.3506, 0.0644], ["O", "2i", 0.059, 0.8197, 0.534], ["O", "2i", 0.0632, 0.0179, 0.1931], ["O", "2i", 0.0634, 0.268, 0.7804], ["O", "2i", 0.1242, 0.4907, 0.3948], ["O", "2i", 0.2355, 0.4973, 0.6843], ["O", "2i", 0.3115, 0.7345, 0.7904], ["O", "2i", 0.3335, 0.7397, 0.2692], ["O", "2i", 0.3309, 0.225, 0.2781], ["O", "2i", 0.3365, 0.5137, 0.1153], ["O", "2i", 0.3431, 0.9846, 0.624], ["O", "2i", 0.4664, 0.672, 0.4975], ["O", "2i", 0.4597, 0.1923, 0.0172]], "relaxed_in": "r²SCAN+rVV10", "starting_structure": "a measured one from the Crystallography Open Database"}, "ground_state": {"method": "r²SCAN+rVV10", "program": "our DFT code", "energy_above_hull_meV_per_atom": 5, "magnetic_order_without_4f_moments": "none"}, "run_times": {"this_property": ["Our DFT code, r²SCAN+rVV10 single point with Bader charges (40 atoms, 72 k-points): 66 s on 16 vCPUs (AMD EPYC)."]}}